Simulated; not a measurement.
{"formula": "AgZnNi2F8", "space_group": "C2/m", "property": "phonon spectrum", "method": {"name": "harmonic phonons by finite displacements in r²SCAN+U", "program": "The DFT code for the forces and phonopy 4.13 for the interpolation, with our own scripts for the force constants and sums", "known_error": "In our tests of r²SCAN on magnetic insulators, mostly with a U, the highest optical frequency at Γ, without any longitudinal shift, was typically 1% from the measured one and at worst 35% (17 crystals), and the entropy, which lacks the spins' part, up to 22% too low (4)."}, "notes": ["The force constants are from frozen waves at 6 distinct wavevectors, on a superlattice that is at least 9 Å across.", "The LO–TO splitting is from Born charges and ε∞ found by perturbation theory with PBEsol+U, on the crystal as relaxed in PBEsol+U, with a U of 5 eV on Ag and 6.2 eV on Ni, so the longitudinal modes and the highest frequency are less sure than the rest.", "The optical frequencies at Γ are without the shift of the longitudinal modes.", "On a superlattice under 10 Å across the displacements may be off by 5% or more, since it has few of the long waves on which they rest.", "The sums over the modes are given whether or not the crystal survives to each temperature, and leave out anharmonicity, thermal expansion and the spins' part.", "An instability between the calculated wavevectors could be missed, as could a weak one to a uniform strain.", "The Debye temperature is that of a Debye spectrum with the same mean frequency, and can lie far from the usual one, which rests on the sound waves.", "The dispersion's lines are in the reciprocal axes of the conventional cell, and run from Γ up to the wave that doubles the primitive cell. A point with * is interpolated, which is least sure for the lowest branches, and can make a real mode imaginary. At ζ = 0 the longitudinal modes have their shift for that direction. On a superlattice under 10 Å across, a low mode with * can be off by half or more, as one was in our test of HfVGe.", "Wavevectors q are in the reciprocal axes of the conventional cell.", "The remaining notes are on the crystal's structure and ground state.", "r²SCAN+U can choose the wrong magnetic order, or give one to a crystal that really has none."], "caution": "The crystal's structure or ground state is in some doubt; see the notes after the results.", "structure": {"cell": {"a": 6.753, "b": 6.711, "c": 6.414, "beta": 92.6}, "sites": [["Ag", "2a", 0, 0, 0], ["Zn", "2c", 0, 0, 0.5], ["Ni", "4i", 0.498, 0, 0.2582], ["F", "4g", 0, 0.3171, 0], ["F", "4h", 0, 0.3054, 0.5], ["F", "4i", 0.2022, 0, 0.2612], ["F", "4i", 0.2131, 0, 0.7174]], "relaxed_in": "r²SCAN+U (U = 2.4 eV on Ni)", "starting_structure": "a calculated one from the Alexandria database"}, "values": {"has_imaginary_modes": false, "highest_frequency_cm-1": 548, "optical_frequencies_at_gamma_cm-1": [44, 96, 125, 128, 146, 161, 169, 176, 181, 184, 189, 193, 215, 242, 247, 247, 257, 263, 268, 312, 322, 342, 342, 343, 358, 364, 370, 402, 403, 446, 466, 493, 515], "highest_longitudinal_frequency_at_gamma_cm-1": 548, "frequencies_at_zone_boundary_cm-1": {"q = (1, 0, 0)": [60, 71, 74, 86, 91, 108, 124, 130, 156, 157, 171, 176, 185, 197, 200, 208, 214, 251, 256, 261, 270, 290, 304, 313, 332, 332, 348, 369, 372, 392, 403, 444, 459, 474, 498, 499], "q = (0, 0, 1/2)": [60, 64, 68, 73, 95, 108, 138, 148, 148, 167, 175, 179, 195, 198, 202, 210, 219, 233, 248, 261, 268, 291, 308, 315, 339, 348, 349, 363, 380, 392, 407, 421, 467, 470, 509, 511], "q = (1, 0, 1/2)": [66, 76, 95, 102, 124, 133, 134, 144, 149, 150, 153, 155, 174, 181, 194, 200, 246, 249, 252, 255, 274, 294, 319, 320, 323, 325, 342, 352, 380, 392, 412, 420, 472, 472, 496, 504], "q = (1/2, 1/2, 0)": [81, 83, 83, 102, 106, 116, 134, 143, 154, 154, 158, 166, 174, 187, 197, 199, 224, 237, 258, 264, 276, 283, 291, 298, 308, 328, 329, 365, 369, 397, 415, 431, 461, 484, 524, 525], "q = (1/2, 1/2, 1/2)": [90, 94, 100, 109, 113, 116, 120, 134, 151, 154, 182, 186, 187, 191, 195, 209, 214, 223, 235, 253, 260, 276, 300, 309, 312, 314, 348, 349, 372, 400, 423, 447, 456, 496, 504, 519]}, "dispersion_cm-1": {"(ζ, 0, 0)": {"ζ = 0": [0, 0, 0, 44, 96, 125, 129, 146, 161, 169, 177, 181, 184, 189, 207, 220, 241, 247, 247, 257, 263, 272, 313, 322, 342, 342, 347, 358, 366, 370, 402, 403, 466, 475, 515, 548], "ζ = 1/2*": [42, 70, 87, 95, 105, 116, 137, 137, 145, 147, 162, 164, 176, 178, 199, 223, 249, 254, 254, 264, 275, 287, 297, 308, 318, 328, 338, 372, 372, 392, 402, 419, 467, 476, 508, 529], "ζ = 1": [60, 71, 74, 86, 91, 108, 124, 130, 156, 157, 171, 176, 185, 197, 200, 208, 214, 251, 256, 261, 270, 290, 304, 313, 332, 332, 348, 369, 372, 392, 403, 444, 459, 474, 498, 499]}, "(0, ζ, 0)": {"ζ = 0": [0, 0, 0, 44, 96, 126, 128, 146, 169, 170, 176, 181, 189, 193, 208, 215, 242, 247, 247, 257, 263, 268, 312, 322, 342, 342, 343, 358, 364, 371, 403, 446, 466, 492, 493, 515], "ζ = 1/2*": [42, 52, 80, 90, 114, 125, 127, 133, 156, 166, 173, 179, 188, 192, 195, 217, 217, 222, 235, 264, 264, 284, 295, 302, 323, 342, 347, 354, 362, 390, 428, 444, 451, 495, 496, 520], "ζ = 1": [60, 71, 74, 86, 91, 108, 124, 130, 156, 157, 171, 176, 185, 197, 200, 208, 214, 251, 256, 261, 270, 290, 304, 313, 332, 332, 348, 369, 372, 392, 403, 444, 459, 474, 498, 499]}, "(0, 0, ζ)": {"ζ = 0": [0, 0, 0, 44, 96, 125, 129, 146, 161, 169, 177, 181, 184, 189, 195, 215, 241, 247, 247, 257, 263, 274, 322, 331, 342, 342, 356, 358, 370, 402, 403, 420, 466, 469, 502, 515], "ζ = 1/4*": [28, 36, 64, 76, 93, 100, 133, 145, 158, 164, 177, 186, 187, 191, 199, 214, 234, 241, 248, 262, 265, 270, 319, 328, 337, 345, 350, 364, 374, 399, 404, 421, 466, 470, 505, 514], "ζ = 1/2": [60, 64, 68, 73, 95, 108, 138, 148, 148, 167, 175, 179, 195, 198, 202, 210, 219, 233, 248, 261, 268, 291, 308, 315, 339, 348, 349, 363, 380, 392, 407, 421, 467, 470, 509, 511]}}, "density_of_states": {"bin_width_cm-1": 40, "percent_of_modes": [0, 4, 11, 12, 13, 9, 10, 9, 8, 6, 5, 5, 6, 1]}, "mean_frequency_cm-1": 258, "mean_frequency_by_element_cm-1": {"Ag": 157, "Zn": 188, "Ni": 227, "F": 288}, "debye_temperature_of_the_mean_frequency_K": 496, "widest_gap_cm-1": 0, "zero_point_energy_meV_per_atom": 48.1, "vibrational_free_energy_meV_per_atom": {"50 K": 48, "100 K": 46, "200 K": 33, "298 K": 12, "600 K": -94, "1000 K": -292}, "vibrational_entropy_J_per_K_mol_atoms": {"50 K": 1.8, "100 K": 6.7, "200 K": 16.9, "298 K": 24.9, "600 K": 41.0, "1000 K": 53.4}, "isochoric_heat_capacity_J_per_K_mol_atoms": {"50 K": 4.0, "100 K": 10.7, "200 K": 18.5, "298 K": 21.5, "600 K": 24.0, "1000 K": 24.6}, "isochoric_specific_heat_at_298_K_J_per_g_K": 0.583, "mean_on_site_force_constant_N_per_m": {"Ag": 225, "Zn": 172, "Ni": 216, "F": 111}, "rms_displacement_along_one_axis_at_298_K_Å": {"Ag": 0.087, "Zn": 0.087, "Ni": 0.082, "F": 0.113}, "rms_displacement_along_one_axis_at_0_K_Å": {"Ag": 0.037, "Zn": 0.042, "Ni": 0.041, "F": 0.064}, "rms_displacement_by_axis_at_298_K_Å": {"Ag": {"a": 0.098, "b": 0.084, "c": 0.077}, "Zn": {"a": 0.091, "b": 0.088, "c": 0.082}, "Ni": {"a": 0.079, "b": 0.089, "c": 0.078}, "F": {"a": 0.114, "b": 0.127, "c": 0.098}}}, "ground_state": {"method": "r²SCAN+U", "program": "dft", "energy_above_hull_meV_per_atom": 36, "magnetic_order": "antiferromagnetic", "kind_of_order_is_decided_in_this_method": false}, "notes_on_the_results": {"notes": ["The zone's boundary is listed only where a wave doubles the cell. The softest mode there has 67% of its kinetic energy on Ag and 25% on F, and moves the atoms mostly along a. Ag moves furthest.", "The spectrum has no gap wider than 6 cm⁻¹.", "The forces are those of its calculated antiferromagnetic order at 0 K.", "The remaining notes are on the crystal's structure and ground state.", "The magnetic order is undecided, since the lowest states are too close to rank with confidence.", "The gap depends on the order: in r²SCAN+U and on the same k-points, another state, with a net moment of 3.0 μB per formula unit, has a gap that is 0.07 eV narrower.", "The crystal has moments on Ag, which has no U, and in our tests on such compounds the gap in r²SCAN+U was typically a third of HSE06's."]}, "run_times": {"this_property": ["r²SCAN+U single point, 104 runs (spin-polarised): from 45 s (24 atoms, 216 k-points) to 5.3 min (48 atoms, 108 k-points) on 16 vCPUs (AMD EPYC), summing to 5.3 h.", "PBEsol+U single point, 4 runs (24 atoms, spin-polarised): from 12 s (16 k-points, light settings) to 23 s (32 k-points) on 4 vCPUs (AMD EPYC), summing to 66 s.", "PBEsol+U single point (24 atoms, 128 k-points, spin-polarised): 12 s on 16 vCPUs (AMD EPYC).", "PBEsol+U search for the lowest filling of the orbitals, 2 runs (24 atoms, 9 k-points, spin-polarised, light settings): 7 to 15 s each on 4 vCPUs (AMD EPYC).", "PBEsol+U relaxation (24 atoms, 32 k-points, spin-polarised, 7 steps): 20 s on 16 vCPUs (AMD EPYC).", "PBEsol+U single point with band energies, 2 runs (24 atoms, 128 k-points, spin-polarised): 23 s (bands at 78 k-points) and 25 s (bands at 61 k-points) on 16 vCPUs (AMD EPYC).", "PBEsol+U DFPT permittivity and Born charges with their ground state (24 atoms, 96 k-points, further k-points of its own for the field's response, spin-polarised): 2.1 min on 16 vCPUs (AMD EPYC).", "phonopy, phonon spectrum and thermal properties from given force constants (12 atoms): 4 s on 4 vCPUs (AMD EPYC).", "phonopy, phonon density of states from given force constants (12 atoms): 3 s on 4 vCPUs (AMD EPYC).", "phonopy, phonon dispersion from given force constants (12 atoms): 1 s on 4 vCPUs (AMD EPYC).", "Together these used 86 vCPU-hours."]}}